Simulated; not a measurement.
{"formula": "Cs3(BH4)(B12H12)", "space_group": "P23", "property": "band gap under pressure", "method": {"name": "r²SCAN, from cells of slightly less and more volume with the shape and atoms relaxed, at 0 K", "program": "dft", "known_error": "In our tests of r²SCAN on nine mostly stiff crystals without moments, the gap's dE/d ln V was on average 1.0 eV from the measured one and its dE/dP 7 meV per GPa, though a soft crystal's error per GPa can be many times that."}, "notes": ["The remaining notes are on the crystal's structure and ground state.", "The gap in r²SCAN is typically 20 to 30% too narrow, by our tests."], "caution": "Some of these results are doubtful; see the notes after them.", "structure": {"cell": {"a": 7.804}, "sites": [["Cs", "3c", 0, 0.5, 0.5], ["B", "1b", 0.5, 0.5, 0.5], ["B", "12j", 0, 0.1132, 0.184], ["H", "4e", 0.4089, 0.4089, 0.4089], ["H", "12j", 0, 0.1893, 0.3166]], "relaxed_in": "r²SCAN", "starting_structure": "a calculated one from the Materials Cloud three-dimensional crystals database, as copied in the data set Massive Atomic Diversity"}, "values": {"gap_slope_with_pressure_meV_per_GPa": 284, "gap_slope_with_log_volume_eV": -3.28, "least_direct_gap_slope_with_log_volume_eV": -3.28, "hydrostatic_bulk_modulus_GPa": 11.5}, "ground_state": {"method": "r²SCAN", "program": "dft", "energy_above_hull_meV_per_atom": 33, "band_gap_eV": 5.57, "magnetic_order": "none"}, "notes_on_the_results": {"notes": ["With 2% less and more volume (steps of 0.02 in ln V), and the shape and atoms relaxed, the pressure changes by +0.25 and −0.21 GPa, which is a bulk modulus of 11.5 GPa.", "The r²SCAN gap changes by +66 meV when squeezed and by −65 meV when stretched, so dE/d ln V is −3.28 eV and dE/dP is 284.2 meV per GPa.", "The gap stays direct, so the least direct gap has nearly the same slope.", "A small strain leads to a lower energy, so the structure may be unstable, and these results are for it with its symmetry kept."]}, "run_times": {"this_property": ["r²SCAN relaxation in a fixed cell, 3 runs (32 atoms, 5×5×5 k-mesh): from 15 s (1 step) to 21 s (4 steps) on 16 vCPUs (AMD EPYC), summing to 56 s.", "r²SCAN single point with band energies, 3 runs (32 atoms, 3×3×3 k-mesh, bands at 18 k-points): 8 to 10 s each on 16 vCPUs (AMD EPYC), summing to 27 s.", "Together these used 22 vCPU-minutes."]}}